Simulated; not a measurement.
{"formula": "Ba2MnHfO6", "space_group": "Fm-3m", "property": "Bader charges", "method": {"name": "r²SCAN+U (U = 1.7 eV on Mn), with Bader's analysis of the density", "program": "our DFT code", "known_error": "In our tests on over 100 crystals, our DFT code's and VASP's mean charges of an element differed by 0.01 e in the median, and by about 0.3 e at most, in perchlorates, where our DFT code's match a calculation with all the electrons."}, "notes": ["A Bader charge is not an oxidation state: in a salt it's usually smaller, and in an alloy it also counts how the atoms share the space.", "Our own script averages the atoms' charges, and gives any maximum of the density on a bond between two like atoms of a non-metal or metalloid to those atoms.", "The values leave out spin–orbit coupling.", "The remaining notes are on the crystal's structure and ground state.", "In our tests on oxides, the gap in r²SCAN with a U missed measured ones by 0.5 eV on average, and was about as often too wide as too narrow.", "r²SCAN+U can choose the wrong magnetic order, or give one to a crystal that really has none."], "caution": "The crystal's structure or ground state is in some doubt; see the notes after the results.", "structure": {"cell": {"a": 8.058}, "sites": [["Ba", "8c", 0.25, 0.25, 0.25], ["Mn", "4a", 0, 0, 0], ["Hf", "4b", 0.5, 0.5, 0.5], ["O", "24e", 0.2409, 0, 0]], "relaxed_in": "r²SCAN+U (U = 1.7 eV on Mn)", "starting_structure": "a calculated one from the Alexandria database"}, "values": {"mean_charges_e": {"Ba": 1.57, "Mn": 2.03, "Hf": 2.64, "O": -1.3}, "mean_basin_volumes_Å3": {"Ba": 20.5, "Mn": 6.8, "Hf": 9.8, "O": 12.2}}, "ground_state": {"method": "r²SCAN+U", "program": "our DFT code", "energy_above_hull_meV_per_atom": 47, "magnetic_order": "antiferromagnetic"}, "notes_on_the_results": {"notes": ["The remaining notes are on the crystal's structure and ground state.", "In rougher runs, whose k-points may differ, another magnetic order lies only 1.9 meV per Mn above the one that is given, and has a gap in r²SCAN+U that is about 0.4 eV narrower."]}, "run_times": {"this_property": ["Our DFT code, r²SCAN+U single point with Bader charges (20 atoms, 256 k-points, spin-polarised): 30 s on 16 vCPUs (AMD EPYC)."]}}